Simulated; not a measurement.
{"formula": "Ac3ZnFe2O9", "space_group": "P-3m1", "property": "magnetic ordering temperature, exchange couplings and magnons", "method": {"name": "r²SCAN linear response, with a classical Monte Carlo", "program": "The DFT code and UppASD 6.0.2"}, "notes": ["These values belong to the calculated collinear order, which may well not be the real one, and another order would have others.", "The spins are turned slightly, with all the electrons free to relax, and the energy is mapped on E = −Σ J e·e over pairs of unit vectors, so a positive J favours parallel spins.", "The response leaves out the U with which the crystal was relaxed.", "The model leaves out anisotropy, which can hold a collinear order against a small gain.", "The Curie–Weiss temperature is much rougher than an ordering temperature, and can have the wrong sign where couplings compete.", "A coupling's neighbours are the number of such pairs that an atom of its first site has, on average.", "An element's sites are numbered as they come in the structure.", "The values leave out spin–orbit coupling.", "The remaining notes are on the crystal's structure and ground state.", "r²SCAN+U can choose the wrong magnetic order, or give one to a crystal that really has none."], "caution": "Some of these results are doubtful; see the notes after them.", "values": {"curie_temperature_K": null, "mean_field_temperature_K": null, "curie_weiss_temperature_K": 226, "model_keeps_the_order": false, "magnon_bandwidth_meV": null, "mean_spins_with_what_they_induce_μB": {"Fe": 4.5}, "chief_couplings": [{"pair": "Fe–Fe", "distance_Å": 3.98, "neighbours": 3, "J_meV": 14.1}, {"pair": "Fe–Fe", "distance_Å": 5.59, "neighbours": 3, "J_meV": 5.6}, {"pair": "Fe–Fe", "distance_Å": 5.61, "neighbours": 6, "J_meV": 4.1}, {"pair": "Fe–Fe", "distance_Å": 7.93, "neighbours": 3, "J_meV": 2.2}, {"pair": "Fe–Fe", "distance_Å": 8.88, "neighbours": 6, "J_meV": -3.6}, {"pair": "Fe–Fe", "distance_Å": 8.88, "neighbours": 12, "J_meV": -1.3}]}, "structure": {"cell": {"a": 5.613, "c": 6.88}, "sites": [["Zn", "1a", 0, 0, 0], ["Fe", "2d", "1/3", "2/3", 0.3315], ["Ac", "1b", 0, 0, 0.5], ["Ac", "2d", "1/3", "2/3", 0.8377], ["O", "3f", 0.5, 0, 0.5], ["O", "6i", 0.1698, 0.8302, 0.1714]], "relaxed_in": "r²SCAN+U (U = 2.5 eV on Fe)", "starting_structure": "a calculated one from the Alexandria database"}, "ground_state": {"method": "r²SCAN+U", "program": "dft", "energy_above_hull_meV_per_atom": 12, "magnetic_order": "ferromagnetic"}, "notes_on_the_results": {"notes": ["An oxide or a halide without a gap is often a false metal, whose couplings can be far from the real crystal's.", "In this calculation it is a metal. The moments on O1 (0.16 μB) and O2 (0.14 μB) count as induced, and not as spins. Induced moments are by Hirshfeld's partitioning.", "All of one atom's couplings add up to: Fe +58.5 meV. The model fades them out between 12 and 24 Å, and each sum is of the faded ones, though the chief couplings are given whole.", "Cooled in UppASD, the model ends in a spiral with a period of about 34 Å, 0.35 meV per spin below this order. That gain is 1.2% of the cooled state's energy. In that state the Fe–Fe pairs at 3.98 Å that are parallel in this order have a mean cosine of +0.81, and the Fe–Fe pairs at 8.88 Å that are parallel in this order have a mean cosine of +0.48.", "In a classical Monte Carlo (UppASD) the cooled state orders at 89 K, against 229 K in mean field. Since that state isn't the collinear order that was calculated, neither of its temperatures is given as a value. Couplings from small turns may not hold so far from the calculated order, so they suggest only that turning some spins would lower it.", "The response is on a k-mesh of 525 points, with a smearing of 0.1 eV.", "A metal's distant couplings converge slowly. In our test on 142 metals of up to 16 atoms, by the force theorem, a k-mesh 1.5 times as fine, with the couplings faded out by 36 Å, changed the mean-field temperature by a median 1%. It changed those stiffnesses and magnon speeds that we would give as values by a median 3%, and one in ten by over 14%, and it reversed the order's stability against small turns in 9 of the metals.", "The remaining notes are on the crystal's structure and ground state.", "The Fe ions lie on a symmetry axis and, by a rough count from the net moment, may have their d level partly filled, and no run started from a Jahn–Teller distortion that alternates from ion to ion. So r²SCAN+U could have missed a gap that needs such a distortion, or an order of the orbitals or charges.", "The ground state's Fermi level lies about 0.7 eV below a gap of about 0.7 eV, with 1 hole between them for every 15 atoms.", "The crystal comes out as a metal with its U, which suits insulators: a U favours moments, and an order of charges or orbitals that would open a gap can be missed."]}, "run_times": {"this_property": ["r²SCAN single point (15 atoms, 100 k-points, spin-polarised, light settings): 35 s on 4 vCPUs (Intel Xeon).", "r²SCAN single point with exchange couplings (15 atoms, 525 k-points, spin-polarised): 15 min on 4 vCPUs (Intel Xeon).", "UppASD, classical Heisenberg Monte Carlo temperature scan with the model's ground state (2 spins and 615 couplings per cell, supercells of some thousands of spins): 5.1 min on 2 vCPUs (AMD EPYC).", "Together these used 73 vCPU-minutes."]}}